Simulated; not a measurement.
{"formula": "Ba3V2O7", "space_group": "I4/mmm", "property": "vacancy", "of": {"defect": "O vacancy", "charge": 0}, "method": {"name": "r²SCAN+U (U = 1 eV on V) supercell, relaxed in a fixed cell", "program": "dft", "known_error": ""}, "notes": ["Only the neutral defect was calculated, though in a crystal with a gap a charged one may cost less.", "An element's sites are numbered in the order in which the structure lists them.", "The remaining notes are on the crystal's structure and ground state.", "r²SCAN+U can choose the wrong magnetic order, or give one to a crystal that really has none.", "A U can give moments to a compound with one d electron that really has none, as it does the metal SrVO₃, and VO₂, whose ions really pair."], "caution": "Some of these results are doubtful; see the notes after them.", "values": {"formation_energy_with_its_atom_put_in_its_element_eV": null, "element_as": null, "change_of_net_moment_muB": null}, "structure": {"cell": {"a": 4.03, "c": 20.74}, "sites": [["Ba", "2a", 0, 0, 0], ["Ba", "4e", 0, 0, 0.1796], ["V", "4e", 0, 0, 0.4054], ["O", "2b", 0, 0, 0.5], ["O", "4e", 0, 0, 0.3169], ["O", "8g", 0, 0.5, 0.0938]], "relaxed_in": "r²SCAN+U (U = 1 eV on V)", "starting_structure": "a calculated one from the Open Quantum Materials Database"}, "ground_state": {"method": "r²SCAN+U", "program": "dft", "energy_above_hull_meV_per_atom": 52, "magnetic_order": "antiferromagnetic"}, "notes_on_the_results": {"notes": ["Those differ slightly, which adds to the error of any difference between the runs, and can by itself fail a check.", "Its energy isn't settled. The crystal itself has a lower form, into which the defect lets it relax. With the atom put back, the supercell of 96 atoms relaxes to 4 meV per atom under the crystal, or 0.42 eV in all. There O has moved furthest, by 0.25 Å, and to within 0.1 Å the space group is P1. In a supercell of 96 atoms that repeats every 11.4 Å, the calculation gave 3.39 eV for the vacancy on O3, against O₂'s fitted energy. The vacancy is set against the supercell relaxed without it, which lies 0.42 eV under the undistorted crystal. The cell's net moment changed by 2.00 μB. A lone vacancy's energy in this crystal may be very different, so nothing here counts as a value. A learned potential (PET-OMat) gave DFT its first guess.", "The remaining notes are on the crystal's structure and ground state.", "The lowest calculated mixture of competing phases rests on the fitted energy of V, with which that metal's compounds are usually off by 0.1 eV for each of its atoms, and seldom by over 0.3. Alloys and other metal-rich compounds of V are left out in r²SCAN+U, and one of them might lower the mixture."]}, "run_times": {"this_property": ["The learned potential PET-OMat, relaxations of a supercell with a vacancy (95 atoms, 3 defect positions): 91 s on 16 vCPUs (AMD EPYC).", "r²SCAN+U relaxation in a fixed cell, 18 runs (95 atoms, 8 k-points, spin-polarised): from 5.0 min (9 steps) to 31 min (34 steps) on 16 vCPUs (AMD EPYC), summing to 4.1 h.", "r²SCAN+U single point (24 atoms, 32 k-points, spin-polarised): 29 s on 4 vCPUs (AMD EPYC).", "r²SCAN+U single point, 3 runs (spin-polarised): from 27 s (24 atoms, 192 k-points) to 6.7 min (95 atoms, 48 k-points) on 16 vCPUs (AMD EPYC), summing to 13 min.", "r²SCAN+U relaxation in a fixed cell (96 atoms, 8 k-points, spin-polarised, 18 steps): 79 min on 16 vCPUs (AMD EPYC).", "r²SCAN+U single point (96 atoms, 48 k-points, spin-polarised): 24 min on 32 vCPUs (AMD EPYC).", "Together these used 103 vCPU-hours.", "Its runs, timed or not, include those on the perfect crystal, but not any shared ones behind its element's energy."]}}